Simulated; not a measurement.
{"material": "amorphous C₆₇H₃₃ at 2.518 g/cm³", "nominal_atomic_percent": {"C": 67.0, "H": 33.0}, "how_its_cells_were_made": "Learned potentials (NEPs) cooled 6 melts of about 129 atoms (starting temperature 4000 K) at 8.8 to 35 K/ps, at the stated density. Of several coolings of each, the amorphous one of lowest energy was annealed by the learned potential PET-MAD. The amorphous ones were 6 from NEP89. VASP, in r²SCAN+rVV10 without spin, then relaxed each glass's atoms at 0 K. Springs hindered gas molecules from forming while it was hot. The density is an input. So fast a quench leaves far more dangling bonds than a real film has, and the composition may really crystallise or unmix.", "cell": "Number 3 of 6. One cell's values scatter about the glass's.", "atoms_in_the_cell": {"C": 86, "H": 42}, "structure": {"method": "A learned potential's quench, last relaxed in r²SCAN+rVV10 by our DFT code.", "cubic_cell_side_angstrom": 8.917, "positions_angstrom": {"C": [[3.77, 4.4, 2.14], [4.53, 6.98, 1.91], [7.17, 2.56, 4.47], [7.67, 1.35, 3.66], [0.73, 0.15, 2.91], [0.18, 8.16, 7.37], [7.86, 4.29, 6.18], [6.74, 0.94, 2.57], [6.17, 8.54, 2.92], [7.44, 7.05, 4.7], [7.35, 3.69, 0.08], [8.78, 0.32, 6.38], [0.04, 4.26, 1.87], [1.29, 8.71, 8.27], [7.65, 7.77, 7.87], [0.28, 6.62, 2.37], [5.41, 8.4, 4.11], [1.91, 7.31, 4.0], [2.14, 5.31, 7.62], [4.16, 0.51, 2.14], [0.67, 2.71, 3.75], [7.3, 7.56, 3.25], [1.23, 5.43, 8.76], [6.73, 0.04, 7.58], [2.42, 3.1, 0.03], [7.52, 0.78, 1.23], [4.34, 3.6, 7.35], [1.99, 0.51, 5.21], [7.31, 3.71, 3.53], [3.42, 5.1, 0.97], [5.73, 3.3, 6.99], [0.71, 1.04, 5.66], [8.79, 3.91, 3.32], [0.49, 2.49, 5.28], [6.41, 4.54, 6.51], [2.18, 5.2, 5.21], [4.62, 8.19, 8.36], [6.65, 2.78, 8.03], [3.82, 2.47, 3.44], [8.88, 5.07, 6.47], [8.56, 1.86, 1.41], [2.29, 6.64, 5.17], [4.07, 1.08, 3.4], [3.8, 6.97, 8.46], [3.01, 6.51, 7.44], [3.66, 0.44, 8.56], [1.41, 4.68, 6.38], [4.65, 6.37, 3.11], [4.43, 5.04, 3.22], [8.13, 8.35, 1.2], [5.77, 8.3, 0.49], [7.72, 2.19, 7.1], [1.61, 8.62, 4.03], [4.32, 0.38, 6.06], [4.77, 4.44, 4.45], [3.42, 3.09, 2.3], [6.49, 0.62, 0.1], [7.43, 0.84, 6.61], [8.5, 5.67, 1.72], [4.66, 0.45, 4.6], [2.9, 8.75, 6.27], [8.22, 3.27, 1.04], [4.35, 3.14, 4.53], [6.17, 6.32, 4.94], [5.08, 7.04, 4.35], [7.44, 6.02, 0.8], [0.06, 1.56, 2.94], [6.99, 5.07, 8.88], [7.2, 7.44, 0.42], [1.67, 6.56, 2.77], [2.41, 4.58, 0.07], [4.38, 1.71, 8.71], [3.56, 1.14, 0.99], [5.15, 8.29, 1.84], [5.81, 1.89, 0.02], [1.5, 3.18, 6.18], [3.68, 2.84, 8.2], [6.12, 5.39, 7.76], [5.73, 5.12, 5.34], [5.31, 8.49, 7.03], [2.5, 0.4, 7.61], [8.58, 7.93, 2.54], [3.93, 6.35, 0.8], [8.02, 2.9, 5.73], [2.78, 7.27, 6.26], [2.66, 2.31, 1.31]], "H": [[1.38, 0.12, 2.03], [1.64, 7.97, 0.06], [6.03, 6.43, 7.56], [5.82, 2.41, 0.97], [0.6, 7.31, 6.87], [1.72, 2.89, 3.56], [1.75, 2.01, 1.79], [5.12, 5.13, 8.08], [6.91, 4.64, 3.87], [0.9, 0.62, 8.83], [6.14, 2.34, 4.67], [5.49, 7.56, 6.51], [8.31, 6.4, 4.73], [4.24, 6.98, 5.02], [1.49, 2.73, 8.54], [1.29, 2.72, 7.12], [6.79, 3.49, 2.6], [2.55, 1.36, 4.85], [0.17, 4.77, 3.9], [8.64, 2.18, 7.67], [7.41, 6.98, 7.19], [0.5, 1.62, 0.8], [2.2, 7.11, 1.98], [4.24, 1.38, 6.45], [7.8, 0.52, 4.32], [1.18, 6.36, 0.35], [1.85, 4.76, 4.28], [2.51, 2.91, 5.9], [7.0, 6.66, 2.74], [4.46, 2.55, 5.4], [6.83, 0.88, 5.71], [3.17, 4.81, 5.37], [2.27, 1.42, 7.38], [3.91, 4.47, 6.89], [5.98, 1.7, 2.44], [7.64, 7.86, 5.39], [0.11, 8.37, 0.65], [1.1, 4.17, 1.66], [2.08, 5.57, 2.78], [5.75, 2.49, 6.27], [8.67, 5.98, 6.96], [0.31, 4.91, 8.61]]}}, "density": {"method": "It's an input.", "g_per_cm3": 2.52}, "pressure": {"method": "The static pressure at that density, in r²SCAN+rVV10 by our DFT code.", "known_error": "It was within 1.5 GPa of VASP's in 19 films. It depends on the quench, and isn't a prediction of a deposited film's stress.", "caution": "Some of these results are doubtful; see the notes after them.", "gpa": 25.1, "notes_on_the_results": {"caution": ["At this density the quenched network is strongly compressed, so the values below aren't those of a film that is free of stress."]}}, "thermal_conductivity": {"method": "Calculated by the harmonic theory of Allen and Feldman, in r²SCAN+rVV10 without spin, by our plane-wave PAW DFT code. That relaxed the cell's atoms again at its volume, to 0.003 eV/Å, and found its force constants by perturbation theory, at 500 eV and the k-point (¼, ¼, ¼). They were interpolated to 4×4×4 wavevectors, with the long-ranged forces of the Born charges. A mode's diffusivity sums its couplings to the others by the heat flux, and we gave that sum's delta function a Gaussian's standard deviation of 2.9 meV, which is four spacings of the lower half of the modes. The modes have Bose–Einstein statistics, and the structure is frozen at every temperature. Anharmonicity, the long free paths of sound waves, any electrons' heat and a film's interfaces are left out.", "known_error": "It failed its check, and can read far too low. For 17 films of silicon nitride, silicon and carbon at room temperature, it gave a median 0.7 of the measured value, and 0.4 to 1.0 for eight in ten. It told them apart no better than one constant does. Hydrogenated silicon came out at a third of the measured value, and a bulk diamond-like carbon at under a tenth. Three carbon films read 0.8 to 1.5 at room temperature, and 0.4 to 0.9 at 100 K.", "cautions": ["Some of these results are doubtful; see the notes after them."], "at_300_k_w_per_m_k": 1.61, "along_x_y_and_z_at_300_k_w_per_m_k": [1.14, 1.94, 1.75], "by_temperature_w_per_m_k": {"100 K": 0.407, "150 K": 0.741, "200 K": 1.07, "250 K": 1.36, "300 K": 1.61, "400 K": 2.0, "500 K": 2.27, "600 K": 2.46}, "notes_on_the_results": {"cautions": ["In this cell, halving or doubling the Gaussian changes the value at 100 K by 32%."]}}, "dielectric_response": {"method": "Perturbation theory in r²SCAN+rVV10 by our DFT code, on a shifted 2×2×2 mesh, with the ions' part from the harmonic modes at Γ. One soft mode can dominate that part in a cell.", "known_error": "These weren't checked against measurements, and defect levels in a quenched cell's gap can inflate them. In 16 cells the electronic constant was a median 7% above that of a method in VASP, and the static one 11%.", "electronic_dielectric_constant": 6.28, "static_dielectric_constant": 6.52, "mean_born_charges_e": {"C": -0.03, "H": 0.06}}, "run_times": ["r²SCAN+rVV10 relaxation, perturbation theory with a field and Allen–Feldman sums in our DFT code (128 atoms): 509 s on 16 vCPUs (AMD EPYC)."]}